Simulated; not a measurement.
{"formula": "Be3Al2Si6O18", "space_group": "P6/mcc", "property": "the electronic and static permittivities, Born charges and optical vibrations at Γ", "method": {"name": "the dielectric response, starting from the crystal as relaxed in B3LYP", "program": "our DFT code", "run_in": "B3LYP", "as_run": ["Our DFT code calculated the response to a field and the vibrations at Γ by perturbation theory in B3LYP, for the relaxed crystal. The force constants come from a coarser k-mesh than usual, and are corrected by the change that r²SCAN shows between the two."], "by_quantity": ["birefringence: B3LYP, of the electrons alone, at long wavelengths; in size", "refractive index: B3LYP, of the electrons alone, at long wavelengths"], "in_general": "Perturbation theory gives the electronic permittivity and, except in most magnets, the Born charges. Where it can't take the ground state's functional, another stands in. Harmonic vibrations give the ions' part. Against measurements, r²SCAN's electronic permittivity was typically 5% off (HSE06's 2%), at worst 31% high or 66% low, and the top frequency 3%. Across 120 crystals, r²SCAN's static permittivity was typically 4% off below 20, and 21% above. Our DFT code gives the electrons' response and force constants. A repeat uses VASP. Our own scripts take slopes where runs give only forces or Berry phases, impose symmetry and sum rules, find the modes, and apply Gonze and Lee's formulas."}, "notes": ["Our DFT code calculated the response to a field and the vibrations at Γ by perturbation theory in B3LYP, for the relaxed crystal. The force constants come from a coarser k-mesh than usual, and are corrected by the change that r²SCAN shows between the two."], "values": {"electronic_permittivity": 2.38, "static_permittivity": 5.4, "refractive_index": 1.543, "birefringence": 0.004, "lowest_optical_vibration_at_Γ_in_cm⁻¹": 141, "highest_vibration_at_Γ_without_the_longitudinal_shift_in_cm⁻¹": 1245, "highest_vibration_at_Γ_with_the_longitudinal_shift_in_cm⁻¹": 1282}, "structure": {"cell": {"a": 9.256, "c": 9.221}, "sites": [["Be", "6f", 0.5, 0, 0.25], ["Al", "4c", "1/3", "2/3", 0.25], ["Si", "12l", 0.115, 0.3869, 0], ["O", "12l", 0.0739, 0.7641, 0], ["O", "24m", 0.1447, 0.4981, 0.1454]], "relaxed_in": "B3LYP", "starting_structure": "a measured one from the Crystallography Open Database"}, "notes_on_the_results": {"notes": ["Electronic permittivity ε∞, with the ions held: 2.38 in the plane of a and b and 2.37 along c, with a mean of 2.38. Well below the gap and above the vibrations, the mean gives a refractive index of 1.543, and the birefringence is 0.004, with the lower index for a field along c.", "Born charges in e, as means over directions: Be +1.90 (principal values +1.32, +2.14 and +2.22), Al +3.06, Si +3.39 (principal values +3.07, +3.15 and +3.96), O1 −1.80 (principal values −3.24, −1.08 and −1.07), O2 −1.78 (principal values −2.40, −1.82 and −1.12).", "Static permittivity, with the ions free and the cell held: 5.28 in the plane of a and b and 5.49 along c, with a mean of 5.35. Of the 2.97 that the ions add to the mean, 0.94 comes from the vibration at 482 cm⁻¹ (kinetic energy 62% O, 19% Al and 18% Si), 0.29 from that at 431 cm⁻¹ (69% O, 17% Be and 12% Si) and 0.26 from that at 898 cm⁻¹ (55% O and 45% Si). The lowest vibration that adds 0.1 or more is at 258 cm⁻¹ (64% O and 17% Al), and adds 0.12. The polar vibrations' mean frequency, weighted by what each adds and taken over inverse squares, is 499 cm⁻¹. That leaves out those under 258 cm⁻¹, which together add only 0.08.", "Optical vibrations at Γ, without the longitudinal shift, run from 141 to 1245 cm⁻¹, and number 171. The lowest one's kinetic energy is 75% O and 18% Si, and the highest one's 80% O and 16% Si. With the field that a long polar wave brings, the highest frequency in any direction is 1282 cm⁻¹, and that vibration's kinetic energy is 71% O and 27% Si."]}, "run_times": {"this_calculation": ["Our DFT code, B3LYP DFPT Γ-point phonons with their ground state (58 atoms, 2×2×2 k-mesh): 47 min on 32 vCPUs (Intel Xeon).", "Our DFT code, r²SCAN DFPT Γ-point phonons with their ground state, 2 runs (58 atoms): 6.5 min (3×3×3 k-mesh) and 9.8 min (2×2×2 k-mesh) on 16 vCPUs.", "Our DFT code, B3LYP single point (58 atoms, 2×2×2 k-mesh): 3.5 min on 16 vCPUs (Intel Xeon).", "Our DFT code, B3LYP DFPT permittivity and Born charges with their ground state (58 atoms, 2×2×2 k-mesh): 3.8 min on 32 vCPUs (AMD EPYC).", "Together these used 33 vCPU-hours."]}}